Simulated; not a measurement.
{"formula": "Ca2Mg15In2", "space_group": "R-3m", "property": "electric field gradients and quadrupole couplings", "method": {"name": "r²SCAN", "program": "dft", "known_error": "In our tests on 74 crystals, 83 quadrupole couplings of various elements lay typically 10% from the measured ones, and within 25% four times in five, though small ones can be far off."}, "notes": ["The gradients are for atoms at rest. Vzz is the tensor's principal value of largest size. A coupling is the size of eQVzz/h, for the isotope's tabulated quadrupole moment Q (Stone, IAEA, INDC(NDS)-0833, 2021). A site's number counts its element's sites in the structure's order.", "Spin–orbit coupling is left out, which can move the gradients at and beside In. In our tests it moved some heavy elements' by next to nothing, and Bi's in Bi₂Se₃ by over half."], "caution": "Some of these results are doubtful; see the notes after them.", "values": {"sites": {"Ca": {"Vzz_1e21_V_per_m2": 0.61, "asymmetry": 0.0, "isotope": "43Ca", "quadrupole_coupling_size_MHz": 0.602, "highest_NQR_line_MHz": 0.129}, "Mg1": {"Vzz_1e21_V_per_m2": 0.63, "asymmetry": 0.02, "isotope": "25Mg", "quadrupole_coupling_size_MHz": 3.03, "highest_NQR_line_MHz": 0.909}, "Mg2": {"Vzz_1e21_V_per_m2": 1.11, "asymmetry": 0.39, "isotope": "25Mg", "quadrupole_coupling_size_MHz": 5.35, "highest_NQR_line_MHz": 1.56}, "Mg3": {"Vzz_1e21_V_per_m2": -0.92, "asymmetry": 0.76, "isotope": "25Mg", "quadrupole_coupling_size_MHz": 4.43, "highest_NQR_line_MHz": 1.22}, "In": {"Vzz_1e21_V_per_m2": -1.75, "asymmetry": 0.0, "Vzz_axis": "along c (towards a neighbouring In)", "isotope": "115In", "quadrupole_coupling_size_MHz": 32.7, "highest_NQR_line_MHz": 5.44}}}, "structure": {"cell": {"a": 10.313, "c": 15.286}, "sites": [["Ca", "6c", 0, 0, 0.3283], ["Mg", "9d", 0.5, 0, 0.5], ["Mg", "18f", 0.3036, 0, 0], ["Mg", "18h", 0.1649, 0.8351, 0.4885], ["In", "6c", 0, 0, 0.0998]], "relaxed_in": "r²SCAN", "starting_structure": "a calculated one from the Alexandria database"}, "ground_state": {"method": "r²SCAN", "program": "dft", "energy_above_hull_meV_per_atom": 57, "magnetic_order": "none"}, "notes_on_the_results": {"notes": ["At In, a coarser mesh of k-points changes the gradient by 6%.", "By Löwdin's projections, In's p orbital along the axis of Vzz holds 1.02 electrons, and the two across it 1.20 each on average. These counts move charge from anions to cations, so they compare only between sites with like neighbours, and to about 0.03 electron. In our tests an imbalance of under 0.2 electron followed the gradient poorly.", "At Ca, Mg1, Mg2 and Mg3, a coarser mesh of k-points may change the gradient by up to a quarter, or by 0.04 × 10²¹ V/m² where it is small."]}, "run_times": {"this_property": ["r²SCAN single point with electric field gradients, 2 runs (19 atoms): 7 s (200 k-points) and 20 s (500 k-points) on 16 vCPUs.", "r²SCAN single point (19 atoms, 200 k-points): 8 s on 16 vCPUs (AMD EPYC).", "Together these used 9.3 vCPU-minutes."]}}